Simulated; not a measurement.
{"formula": "OsSbSe", "space_group": "P2_1/c", "property": "point defect", "of": {"defect": "S on Se's site"}, "method": {"name": "HSE06 supercell at one k-point, with the atoms held where r²SCAN left them after a search in PBEsol, and corrected for its size", "program": "VASP 6.6.1, with our DFT code for the band gap and the permittivities, and pydefect 0.10.1 for the correction"}, "notes": ["Charges from +2 to −2 were calculated, in a supercell of 48 atoms whose images lie 9.5 Å apart. There, at one mean-value k-point, away from Γ, VASP relaxed 17 defect structures with PBEsol, and then, with r²SCAN, the best at each charge that the defect held. A relaxation stops, often at its first step in the second functional, once it is predicted to gain under 4 meV more in the first or 8 meV in the second, and that gain is counted. One that runs out of steps may have up to 50 meV left. The size correction (after Kumagai and Oba) uses a static permittivity of 24 to 26 by axis.", "An electron that might trap itself beside it wasn't sought. Only the nearest neighbours are listed, so longer bonds may be left out.", "The remaining notes are on the crystal's structure and ground state.", "The gap in r²SCAN is typically 20 to 30% too narrow, by our tests.", "With spin–orbit coupling a gap in r²SCAN is usually too narrow, so it needn't be nearer the real one than the gap without."], "caution": "Some of these results are doubtful; see the notes after them.", "structure": {"cell": {"a": 6.414, "b": 6.338, "c": 6.454, "beta": 112.8}, "sites": [["Os", "4e", 0.2131, 0.0053, 0.2001], ["Sb", "4e", 0.3553, 0.635, 0.121], ["Se", "4e", 0.1502, 0.1331, 0.8175]], "relaxed_in": "r²SCAN", "starting_structure": "a calculated one from the Materials Project"}, "values": {"host_band_gap_eV": 1.79, "stable_charges": null, "transition_levels": [{"charges": "+1/0", "above_valence_band_eV": null, "below_conduction_band_eV": null}, {"charges": "0/-2", "above_valence_band_eV": null, "below_conduction_band_eV": null}]}, "ground_state": {"method": "r²SCAN", "program": "our DFT code", "energy_above_hull_meV_per_atom": 0, "magnetic_order": "none"}, "notes_on_the_results": {"notes": ["VASP then ran HSE06 on four of the defect's structures and on the perfect cell, with the atoms held. Those are the states that were stable in r²SCAN or might become so, and the hybrid hasn't tested any other charge. The valence-band top is the perfect cell's highest level, moved by r²SCAN's step from its k-point to the true top, and the gap of 1.8 eV is HSE06's by our DFT code. These values leave out spin–orbit coupling, which narrows the ground state's gap by 0.12 eV.", "The study in r²SCAN has these doubts. At a charge of −2, but for the move of the conduction-band bottom to HSE06's, electrons are bound hardly more deeply than in the perfect crystal, if at all, and may lie on the host. So that charge isn't counted. Whether a charge more negative than 0 is stable isn't known, since that turns on an energy that this method can't give. The hybrid ran only on its structures, so a level beside a charge of −2 isn't settled here either.", "A carrier is widely spread in the hybrid. In so small a cell its exchange with itself and the size correction then make its level too deep, so that isn't settled.", "As the Fermi level rises through the gap, the defect's charge seems to go from +1 to 0, then −2. (+1/0) isn't settled, and came out 0.10 eV above the valence-band top and 1.69 eV below the conduction-band bottom. (0/−2) isn't settled, and came out 1.68 eV above the valence-band top and 0.11 eV below the conduction-band bottom. It takes more than one electron at once, and there the charge −1 lies at most 0.11 eV higher (which is what a free electron adds to the charge of 0), so the size of any negative U isn't known.", "Counting from the valence-band top, the study from r²SCAN's energies, in the same gap, has (0/−2) at 1.73 eV. Not all of that study's levels are settled.", "At a charge of 0, it has 3 Os at 2.36 to 2.43 Å and 1 Sb at 2.71 Å, where Se had 3 Os at 2.45 to 2.50 Å and 1 Sb at 2.74 Å. At a charge of +1, with one unpaired electron and 65% of the atoms' spin on two Os, it has 3 Os at 2.36 to 2.43 Å and 1 Sb at 2.70 Å, where Se had 3 Os at 2.45 to 2.50 Å and 1 Sb at 2.74 Å. At a charge of −2, it has 3 Os at 2.46 to 2.52 Å and 1 Sb at 2.68 Å, where Se had 3 Os at 2.45 to 2.50 Å and 1 Sb at 2.74 Å.", "At a charge of +1 a carrier has a wide orbital, which in so small a cell gains up to 0.14 eV too much by exchange with itself, so it may be bound that much less.", "That near the conduction-band bottom, and at so high a charge, (0/−2) may not lie in the gap at all, given the error of the correction for the cell's size."], "on_the_method": {"known_error": "This sort of defect wasn't checked systematically, but donors' levels deeper than 0.1 eV were 0.3 eV from measured ones on average, and anion vacancies' 0.5 eV."}}, "run_times": {"this_property": ["Our DFT code, r²SCAN single point (12 atoms, 40 k-points): 10 s on 4 vCPUs (Intel Xeon).", "Our DFT code, HSE06 single point with band energies (12 atoms, 72 k-points, bands at 7 k-points): 4.8 min on 16 vCPUs (Intel Xeon).", "Our DFT code, r²SCAN single point with band energies (12 atoms, 80 k-points, bands at 4 k-points): 17 s on 4 vCPUs (Intel Xeon).", "Our DFT code, r²SCAN DFPT Γ-point phonons, permittivity and Born charges with their ground state (12 atoms, 96 k-points, further k-points of its own for the field's response): 1.8 min on 16 vCPUs (Intel Xeon).", "pydefect, finite-size charge corrections, 20 runs: 2 to 3 s each on 4 vCPUs (AMD EPYC), summing to 46 s.", "Its runs, timed or not, include those on the perfect crystal, and the semilocal search for the defect's structures."]}}